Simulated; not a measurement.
{"formula": "Li2InBr3", "space_group": "P-4m2", "property": "band gap", "method": {"name": "HSE06, without phonons or spin–orbit coupling, but for the values that name the coupling", "program": "dft", "known_error": "In our tests on 31 oxides and halides of Zn, Cd, Ga, In, Ge, Sn or Sb, HSE06's gap was nearly always narrower than the measured one, by 0.55 eV on average."}, "notes": ["HSE06's band edges were sought on its k-mesh, at points where the ground state's bands lie at or near their edges, and where its own levels pointed to a narrower gap. So a place that symmetry doesn't fix is usually taken from those bands, and is only rough.", "Coordinates of k are in the reciprocal axes of the conventional cell."], "values": {"band_gap_eV": 3.59, "gap_type": "indirect", "valence_top_at": "near k = (0.18, 0.18, 0.01)", "conduction_bottom_at": "Z", "least_direct_gap_eV": 3.88, "least_direct_gap_at": "R", "band_gap_with_spin_orbit_eV": 3.54}, "structure": {"cell": {"a": 3.993, "c": 9.97}, "sites": [["Li", "2g", 0, 0.5, 0.35], ["In", "1a", 0, 0, 0], ["Br", "1d", 0, 0, 0.5], ["Br", "2f", 0.5, 0.5, 0.1945]], "relaxed_in": "r²SCAN+rVV10", "starting_structure": "a calculated one from the Alexandria database"}, "ground_state": {"method": "r²SCAN+rVV10", "program": "dft", "energy_above_hull_meV_per_atom": 44, "band_gap_eV": 3.13, "magnetic_order": "none"}, "notes_on_the_results": {"notes": ["The gap with spin–orbit coupling is HSE06's, less the 0.05 eV that the coupling takes from the gap in r²SCAN on this structure."]}, "run_times": {"this_property": ["HSE06 single point with band energies (6 atoms, 36 k-points, bands at 4 k-points): 8 s on 16 vCPUs (Intel Xeon).", "r²SCAN single point, 2 runs (6 atoms): 9 s (64 k-points) and 10 s (256 k-points) on 4 vCPUs (Intel Xeon).", "r²SCAN single point with band energies, 3 runs (6 atoms, 64 k-points): from 8 s (bands at 11 k-points) to 18 s (bands at 63 k-points) on 4 vCPUs (Intel Xeon), summing to 39 s.", "r²SCAN+SOC single point with band energies (6 atoms, 64 k-points, with a search for the band edges over many further k-points): 5 s on 16 vCPUs (AMD EPYC).", "Together these used 7.3 vCPU-minutes.", "Of these, the runs added for a study of the band edges with spin–orbit coupling (methods run: r²SCAN, r²SCAN+SOC) used 5.2 vCPU-minutes.", "A calculation may also rest on runs that weren't added for it."]}}